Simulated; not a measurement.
{"formula": "ZrCo2Ge2", "space_group": "I4/mmm", "property": "electric field gradients and quadrupole couplings", "method": {"name": "r²SCAN", "program": "dft", "known_error": "In our tests on 74 crystals, none a known magnet or with a U, 83 quadrupole couplings lay typically 10% from the measured ones, but small ones can be far off, and in four salts with nearly degenerate d orbitals Fe's Mössbauer splittings were mostly 1.6 to 3 times too large."}, "notes": ["The gradients are for atoms at rest. Vzz is the tensor's principal value of largest size. A coupling is the size of eQVzz/h, for the isotope's tabulated quadrupole moment Q (Stone, IAEA, INDC(NDS)-0833, 2021).", "The gradients are those of the magnetic state, whose order, uneven filling of the orbitals or slight distortion can give a site a gradient or an asymmetry that the structure's symmetry forbids. Where it makes a site's atoms differ, the largest is given. An NQR line leaves out the hyperfine field of that order, which would split it.", "The remaining notes are on the crystal's structure and ground state.", "r²SCAN puts the magnetic metals Cr, Fe and Co too low in energy beside many of their compounds, so one that has been made can seem unstable, most of all where that element is among its competing phases.", "r²SCAN can give a metal moments that are too large, or that the real one lacks, and can choose the wrong order."], "caution": "Some of these results are doubtful; see the notes after them.", "structure": {"cell": {"a": 3.853, "c": 9.811}, "sites": [["Zr", "2a", 0, 0, 0], ["Co", "4d", 0, 0.5, 0.25], ["Ge", "4e", 0, 0, 0.3758]], "relaxed_in": "r²SCAN", "starting_structure": "a calculated one from the Open Quantum Materials Database"}, "values": {"sites": {"Zr": {"Vzz_1e21_V_per_m2": -1.97, "asymmetry": 0.93, "isotope": "91Zr", "quadrupole_coupling_size_MHz": 8.37, "highest_NQR_line_MHz": 2.24}, "Co": {"Vzz_1e21_V_per_m2": -1.65, "asymmetry": 0.01, "Vzz_axis": "at right angles to c", "isotope": "59Co", "quadrupole_coupling_size_MHz": 16.7, "highest_NQR_line_MHz": 3.58}, "Ge": {"Vzz_1e21_V_per_m2": 5.75, "asymmetry": 0.0, "isotope": "73Ge", "quadrupole_coupling_size_MHz": 27.3, "highest_NQR_line_MHz": 4.54}}}, "ground_state": {"method": "r²SCAN", "program": "dft", "energy_above_hull_meV_per_atom": 47, "magnetic_order": "antiferromagnetic", "kind_of_order_is_decided_in_this_method": false}, "notes_on_the_results": {"notes": ["By Löwdin's projections, Co's d orbitals hold 7.99 electrons, and dxy + dx²−y² − (dxz + dyz)/2 − dz² is −0.05, with z along the axis of Vzz. These counts move charge from anions to cations, so they compare only between sites with like neighbours, and to about 0.03 electron. A positive imbalance makes Vzz more positive, but uneven p orbitals, which aren't counted, often outweigh it.", "At Zr and Ge, a coarser mesh of k-points may change the gradient by up to a quarter, or by 0.04 × 10²¹ V/m² where it is small.", "Where the asymmetry is near 1, Vzz's sign and axis say little.", "The remaining notes are on the crystal's structure and ground state.", "The magnetic order is undecided, since the lowest states are too close to rank with confidence.", "In its magnetic order, a distortion strains the crystal by up to 1.2%, which is averaged out in the structure that is given."]}, "run_times": {"this_property": ["r²SCAN single point with electric field gradients, 2 runs (10 atoms, spin-polarised): 69 s (1,344 k-points) and 2.2 min (2,640 k-points) on 16 vCPUs (AMD EPYC).", "r²SCAN single point (10 atoms, 600 k-points, spin-polarised): 59 s on 16 vCPUs (AMD EPYC).", "Together these used 69 vCPU-minutes."]}}